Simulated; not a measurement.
{"formula": "Ca2MgFeSi4O12", "space_group": "C2", "property": "lattice thermal conductivity", "of": {"temperature_K": 300}, "method": {"name": "harmonic phonons by finite displacements in r²SCAN+U", "program": "Our DFT code for the forces and phonopy 4.13 for the interpolation, with our own scripts for the force constants and sums", "known_error": "In our tests of r²SCAN, 11 of 136 crystals with a measured structure had an imaginary mode, and in 7 crystals whose lowest mode was at 20i to 73i cm⁻¹, VASP's lay within 9 cm⁻¹ of it."}, "notes": ["Wavevectors q are in the reciprocal axes of the conventional cell.", "The remaining notes are on the crystal's structure and ground state.", "In our tests on oxides, the gap in r²SCAN with a U missed measured ones by 0.5 eV on average, and was about as often too wide as too narrow.", "r²SCAN+U can choose the wrong magnetic order, or give one to a crystal that really has none."], "caution": "Some of these results are doubtful; see the notes after them.", "structure": {"cell": {"a": 9.8, "b": 8.974, "c": 5.265, "beta": 105.48}, "sites": [["Ca", "2a", 0, 0, 0], ["Ca", "2b", 0, 0.6004, 0.5], ["Mg", "2a", 0, 0.39, 0], ["Fe", "2b", 0, 0.2064, 0.5], ["Si", "4c", 0.2119, 0.7047, 0.0156], ["Si", "4c", 0.2136, 0.8905, 0.5183], ["O", "4c", 0.1165, 0.3897, 0.3915], ["O", "4c", 0.1186, 0.211, 0.9053], ["O", "4c", 0.1363, 0.5493, 0.9274], ["O", "4c", 0.1382, 0.0457, 0.4274], ["O", "4c", 0.1482, 0.816, 0.7516], ["O", "4c", 0.1511, 0.7797, 0.2543]], "relaxed_in": "r²SCAN+U (U = 2.5 eV on Fe)", "starting_structure": "a calculated one from the Materials Project"}, "values": {"conductivity_W_per_m_K": null}, "ground_state": {"method": "r²SCAN+U", "program": "our DFT code", "energy_above_hull_meV_per_atom": 1, "magnetic_order": "antiferromagnetic"}, "notes_on_the_results": {"notes": ["No conductivity was calculated, since the Boltzmann equation needs every phonon to be real.", "There are imaginary modes at 3 of the 6 wavevectors that were calculated. The lowest calculated mode is 198i cm⁻¹ at the zone-boundary point q = (1, 0, 0). It has 72% of its kinetic energy on O, 13% on Ca and 11% on Si. O moves furthest. So the crystal would distort at 0 K, unless zero-point motion prevents it. Heat can make such a structure stable, which harmonic phonons can't show."]}, "run_times": {"this_property": ["Our DFT code, r²SCAN+U single point, 277 runs (spin-polarised): from 22 s (40 atoms, 48 k-points) to 2.5 min (80 atoms, 24 k-points) on 16 vCPUs, summing to 6.0 h.", "Our DFT code, PBEsol+U single point, 3 runs (40 atoms, spin-polarised): from 15 s (24 k-points) to 51 s (84 k-points) on 16 vCPUs (AMD EPYC), summing to 90 s.", "Our DFT code, PBEsol+U search for the lowest filling of the orbitals (40 atoms, 6 k-points, spin-polarised, light settings): 4.0 min on 4 vCPUs (AMD EPYC).", "Our DFT code, PBEsol+U relaxation (40 atoms, 24 k-points, spin-polarised, 5 steps): 14 s on 16 vCPUs (AMD EPYC).", "Our DFT code, PBEsol+U single point with band energies, 2 runs (40 atoms, 84 k-points, spin-polarised): 63 s (bands at 35 k-points) and 1.7 min (bands at 67 k-points) on 16 vCPUs (AMD EPYC).", "Our DFT code, PBEsol+U DFPT permittivity and Born charges with their ground state (40 atoms, 24 k-points, 48-point k-mesh for the field's response in a reduced basis, spin-polarised): 6.9 min on 16 vCPUs (AMD EPYC).", "phonopy, phonon spectrum and thermal properties from given force constants (20 atoms): 14 s on 4 vCPUs (Intel Xeon).", "phonopy, phonon density of states from given force constants (20 atoms): 4 s on 4 vCPUs (Intel Xeon).", "Together these used 100 vCPU-hours."]}}